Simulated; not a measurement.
{"formula": "Ba2AmS6", "space_group": "P4_2/nmc", "property": "refractive index and optical absorption", "method": {"name": "r²SCAN+rVV10 by independent particles, moved to HSE06's gap, without excitons, local fields, phonons or spin–orbit coupling", "program": "dft", "known_error": "We have no test on magnets, and in our tests on 54 other crystals with direct gaps over 1.2 eV, it missed the refractive index measured below the gap by 3% on average."}, "notes": ["Spin–orbit coupling, which is left out, splits a partly filled f shell, and may change the gap and this spectrum markedly.", "The onsets share the error of HSE06's gap. We have no test on such magnets, and in our tests on four magnetic dioxides of actinides HSE06 missed the measured gap by 0.3 eV on average.", "Coordinates of k are in the reciprocal axes of the conventional cell.", "The remaining notes are on the crystal's structure and ground state.", "Nearly all the compounds of Am from which the hull is built are copies of like elements' compounds, so a missing competing phase is likelier than usual.", "A partly filled 5f shell has several states in r²SCAN, and a calculation can end in one that is up to 0.1 eV per atom above the lowest, with another gap and another ranking of the magnetic orders. In our tests against measurement, r²SCAN bound trivalent americium too weakly, by about 0.8 eV for each Am atom, and tetravalent by 0.4. So it can make americium divalent where it really isn't.", "The ground state's moments on americium are the spins alone, without the orbital moments that spin–orbit coupling brings. In trivalent americium, the usual kind, the orbital moment cancels the spin, so americium may really have no moment.", "r²SCAN puts the filled 5f levels of americium too high and the empty ones too low, so the real gap may be much wider than r²SCAN's.", "The ground state's two gaps alone don't show whether spin–orbit coupling has inverted the bands.", "r²SCAN+rVV10 can choose the wrong magnetic order, or give one to a crystal that really has none."], "caution": "Some of these results are doubtful; see the notes after them.", "values": {"refractive_index_at_long_wavelengths": 2.98, "electronic_permittivity": 8.85, "refractive_index_at_589_nm": 1.66, "refractive_index_at_589_nm_by_polarisation": {"across c": 1.4, "along c": 2.09}, "birefringence_at_long_wavelengths": 0.326, "birefringence_at_589_nm": 0.685, "abbe_number": null, "onset_of_direct_absorption_at_1_per_μm_eV": 0.98, "onset_above_band_gap_eV": 0.17, "onset_of_direct_absorption_at_10_per_μm_eV": 1.18, "direct_absorption_at_589_nm_per_μm": 9.1, "efficiency_of_an_ideal_solar_cell_0.5_μm_thick_by_direct_absorption_percent": 23.9}, "structure": {"origin_choice": 2, "cell": {"a": 5.423, "c": 15.794}, "sites": [["Ba", "4c", 0.75, 0.25, 0.1183], ["Am", "2a", 0.75, 0.25, 0.75], ["S", "4d", 0.25, 0.25, 0.2311], ["S", "8g", 0.25, 0.5594, 0.4184]], "relaxed_in": "r²SCAN+rVV10", "starting_structure": "a guess, made by putting other elements into another crystal's structure, with its cell estimated from like compounds, by learned potentials and a fit to DFT's volumes"}, "ground_state": {"method": "r²SCAN+rVV10", "program": "dft", "energy_above_hull_meV_per_atom": 23, "magnetic_order": "ferromagnetic"}, "notes_on_the_results": {"notes": ["Every transition is moved up by 0.64 eV, which makes the least direct gap 0.85 eV, as in HSE06. The band gap in HSE06 is 0.81 eV, and without phonons nothing is absorbed between the two.", "The transition across r²SCAN+rVV10's least direct gap, at a point near k = (0.36, 0, 0.5), is forbidden or nearly so: its Kane energy 2|p|²/m is under 0.01 eV. No transition at that point up to 3.0 eV higher has a mean Kane energy of 1 eV.", "The polarisations' onsets lie close together: their spread, from where one reaches 1 per μm to where all do, is 0.07 eV.", "Up to 8 eV, the mean ε₂, smoothed by 0.1 eV, has peaks of 9.6 at 1.3 eV, 3.4 at 3.1 eV and 8.0 at 6.6 eV.", "Light of 589 nm lies above the direct gap, so the index there is the real part of a complex one, which we haven't tested and which can change fast with the wavelength. The mean index rises by 0.5651 from 656 to 486 nm, for an Abbe number of 1.2, which doesn't count, since the crystal absorbs at or near those wavelengths.", "Sunlight (AM1.5G) offers 54.0 mA/cm² above the band gap of 0.81 eV, of which a film 500 nm thick on a mirror, with no reflection at its front, absorbs 49.6. With only the radiative loss of a perfect absorber with that gap, a film's efficiency would be 23.9%. That is as uncertain as the absorption near the edge.", "The shift exceeds the gap that it corrects, so the strength of the absorption near the edge is uncertain. Where that absorption is strong, the index is uncertain too, even at long wavelengths. In a magnet one shift for all transitions is crude, and those within an ion's own shell, which colour many such crystals, are missing. Local fields, which are strong in a molecule or a molecular ion, would lower the index most along its bonds, and can halve the birefringence. With Am, spin–orbit coupling could lower the edge by anything from almost nothing to about 1.2 eV, and no value from this spectrum is corrected for that. If p, d or f levels of Am form a band edge, spin–orbit coupling mixes them, which can brighten a weak or forbidden transition, though not one that parity forbids. r²SCAN+rVV10 misplaces the f levels of Am, so the transitions from or to them are unreliable."]}, "run_times": {"this_property": ["HSE06 single point with band energies, 3 runs (18 atoms, 16 k-points, bands at 6 k-points, spin-polarised): 7.5 to 7.7 min each on 16 vCPUs (Intel Xeon), summing to 23 min.", "PBEsol+U single point, 6 runs (18 atoms, 9 k-points, spin-polarised): 30 to 50 s each on 4 vCPUs (Intel Xeon), summing to 3.8 min.", "PBEsol+U search for the lowest filling of the orbitals (18 atoms, 9 k-points, spin-polarised, light settings): 6.2 min on 4 vCPUs (Intel Xeon).", "r²SCAN+rVV10 single point with independent-particle optics, 2 runs (18 atoms, 100 k-points, spin-polarised): 88 s (1 k-point for the optics, 67 empty bands) and 17 min (128 empty bands, k·p interpolation between the k-points) on 16 vCPUs (Intel Xeon).", "Together these used 12 vCPU-hours."]}}